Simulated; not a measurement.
{"formula": "C8H18O12U", "space_group": "P-1", "property": "electric field gradients and quadrupole couplings", "method": {"name": "r²SCAN+rVV10", "program": "dft", "known_error": "In our tests on 74 crystals, 83 quadrupole couplings of various elements lay typically 10% from the measured ones, and within 25% four times in five, though small ones can be far off."}, "notes": ["The gradients are for atoms at rest. Vzz is the tensor's principal value of largest size. A coupling is the size of eQVzz/h, for the isotope's tabulated quadrupole moment Q (Stone, IAEA, INDC(NDS)-0833, 2021). A site's number counts its element's sites in the structure's order. The gradients are calculated with harder PAW data than usual, which can change the gradients at elements other than U by about a tenth.", "Spin–orbit coupling is left out, which can move the gradients at and beside U. In our tests it moved some heavy elements' by next to nothing, and Bi's in Bi₂Se₃ by over half.", "Our tests had no ²H. Where water or a CH₃, NH₃ or NH₄ group turns, a measured coupling is an average, and can be far smaller.", "The remaining notes are on the crystal's structure and ground state.", "In a crystal of molecules, the gap in r²SCAN+rVV10 was typically 35 to 45% narrower than by G₀W₀ in our tests.", "With spin–orbit coupling a gap in r²SCAN+rVV10 is usually too narrow, so it needn't be nearer the real one than the gap without."], "caution": "Some of these results are doubtful; see the notes after them.", "structure": {"cell": {"a": 6.859, "b": 7.479, "c": 7.948, "alpha": 92.88, "beta": 116, "gamma": 98.61}, "sites": [["U", "1a", 0, 0, 0], ["H", "2i", 0.0539, 0.4193, 0.7362], ["H", "2i", 0.1898, 0.5675, 0.6346], ["H", "2i", 0.1916, 0.2006, 0.5291], ["H", "2i", 0.2533, 0.4911, 0.2146], ["H", "2i", 0.3398, 0.5224, 0.8663], ["H", "2i", 0.344, 0.0285, 0.5433], ["H", "2i", 0.3588, 0.1421, 0.754], ["H", "2i", 0.4478, 0.2195, 0.2744], ["H", "2i", 0.5006, 0.139, 0.1137], ["C", "2i", 0.1186, 0.7027, 0.8349], ["C", "2i", 0.1775, 0.5414, 0.7641], ["C", "2i", 0.3475, 0.1578, 0.615], ["C", "2i", 0.4683, 0.7, 0.374], ["O", "2i", 0.0726, 0.8935, 0.2081], ["O", "2i", 0.0723, 0.306, 0.1734], ["O", "2i", 0.2525, 0.8539, 0.9034], ["O", "2i", 0.3653, 0.5922, 0.2122], ["O", "2i", 0.3799, 0.1646, 0.1404], ["O", "2i", 0.4175, 0.6806, 0.5031]], "relaxed_in": "r²SCAN+rVV10", "starting_structure": "a measured one from the Crystallography Open Database"}, "values": {"sites": {"U": {"Vzz_1e21_V_per_m2": 101, "asymmetry": 0.2, "Vzz_axis": "towards a neighbouring O"}, "H1": {"Vzz_1e21_V_per_m2": 2.64, "asymmetry": 0.05, "isotope": "2H", "quadrupole_coupling_size_MHz": 0.182, "highest_NQR_line_MHz": 0.139}, "H2": {"Vzz_1e21_V_per_m2": 2.58, "asymmetry": 0.04, "isotope": "2H", "quadrupole_coupling_size_MHz": 0.179, "highest_NQR_line_MHz": 0.136}, "H3": {"Vzz_1e21_V_per_m2": 2.71, "asymmetry": 0.03, "isotope": "2H", "quadrupole_coupling_size_MHz": 0.187, "highest_NQR_line_MHz": 0.142}, "H4": {"Vzz_1e21_V_per_m2": 2.55, "asymmetry": 0.11, "isotope": "2H", "quadrupole_coupling_size_MHz": 0.176, "highest_NQR_line_MHz": 0.137}, "H5": {"Vzz_1e21_V_per_m2": 2.71, "asymmetry": 0.05, "isotope": "2H", "quadrupole_coupling_size_MHz": 0.187, "highest_NQR_line_MHz": 0.142}, "H6": {"Vzz_1e21_V_per_m2": 2.67, "asymmetry": 0.05, "isotope": "2H", "quadrupole_coupling_size_MHz": 0.185, "highest_NQR_line_MHz": 0.141}, "H7": {"Vzz_1e21_V_per_m2": 2.73, "asymmetry": 0.03, "isotope": "2H", "quadrupole_coupling_size_MHz": 0.189, "highest_NQR_line_MHz": 0.143}, "H8": {"Vzz_1e21_V_per_m2": 2.82, "asymmetry": 0.16, "isotope": "2H", "quadrupole_coupling_size_MHz": 0.195, "highest_NQR_line_MHz": 0.154}, "H9": {"Vzz_1e21_V_per_m2": 3.21, "asymmetry": 0.14, "isotope": "2H", "quadrupole_coupling_size_MHz": 0.222, "highest_NQR_line_MHz": 0.174}, "C1": {"Vzz_1e21_V_per_m2": 5.26, "asymmetry": 0.41}, "C2": {"Vzz_1e21_V_per_m2": 1.16, "asymmetry": 0.45}, "C3": {"Vzz_1e21_V_per_m2": 1.05, "asymmetry": 0.73}, "C4": {"Vzz_1e21_V_per_m2": 5.0, "asymmetry": 0.68}, "O1": {"Vzz_1e21_V_per_m2": -0.42, "asymmetry": 0.44, "isotope": "17O", "quadrupole_coupling_size_MHz": 0.262, "highest_NQR_line_MHz": 0.076}, "O2": {"Vzz_1e21_V_per_m2": -8.7, "asymmetry": 0.97, "isotope": "17O", "quadrupole_coupling_size_MHz": 5.39, "highest_NQR_line_MHz": 1.43}, "O3": {"Vzz_1e21_V_per_m2": -8.84, "asymmetry": 0.94, "isotope": "17O", "quadrupole_coupling_size_MHz": 5.47, "highest_NQR_line_MHz": 1.46}, "O4": {"Vzz_1e21_V_per_m2": 12.4, "asymmetry": 0.17, "isotope": "17O", "quadrupole_coupling_size_MHz": 7.69, "highest_NQR_line_MHz": 2.29}, "O5": {"Vzz_1e21_V_per_m2": -13.1, "asymmetry": 0.65, "isotope": "17O", "quadrupole_coupling_size_MHz": 8.12, "highest_NQR_line_MHz": 2.27}, "O6": {"Vzz_1e21_V_per_m2": -13.2, "asymmetry": 0.33, "isotope": "17O", "quadrupole_coupling_size_MHz": 8.14, "highest_NQR_line_MHz": 2.39}}}, "ground_state": {"method": "r²SCAN+rVV10", "program": "dft", "energy_above_hull_meV_per_atom": 90, "magnetic_order": "none"}, "notes_on_the_results": {"notes": ["Where the asymmetry is near 1, Vzz's sign and axis say little.", "The remaining notes are on the crystal's structure and ground state.", "Its volume ends 9% smaller than in the measured structure from which it began. The calculation leaves out thermal and zero-point expansion."]}, "run_times": {"this_property": ["r²SCAN+rVV10 single point with electric field gradients (39 atoms, 120 k-points, 800 eV cutoff): 61 s on 16 vCPUs (AMD EPYC)."]}}